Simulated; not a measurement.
{"formula": "FeRuS2", "space_group": "P-4m2", "property": "optical response and colour of a metal", "method": {"name": "r²SCAN+rVV10", "program": "dft", "known_error": "In our tests on 21 metals, its reflectance near 633 nm missed the measured one by 4 percentage points in the median, but by 19 to 28 in copper, TiN and AuAl₂, and in an earlier test by 38 in VN."}, "notes": ["The spectrum is that of independent particles, without local fields or spin–orbit coupling. The free electrons' damping isn't calculated, but taken as 0.1 eV. The transitions between bands are smeared by 0.1 eV, and their lifetimes, which would smooth peaks and dips, are left out.", "A reflectance is a flat surface's at normal incidence, and the colour is that of its mirror reflection in daylight. They and ε are means over polarisations. The film is free-standing and has that mean ε, and the sunlight is AM1.5G. The sphere is far smaller than the wavelength, and a value for a range is a mean over photon energy. The dip is the lowest clear local minimum from 390 to 750 nm, and its place is only rough.", "These are the figures of the magnetic order that is given, and can change much with that order. The plasma energy and colour can be far off if the moments are false. Local fields would change ε most for light polarised perpendicular to its layers.", "The remaining notes are on the crystal's structure and ground state.", "r²SCAN+rVV10 can give a metal moments that are too large, or that the real one lacks, and can choose the wrong order.", "r²SCAN puts the magnetic metals Cr, Fe and Co too low in energy beside many of their compounds, so this crystal's energy above the hull may be too high."], "caution": "Some of these results are doubtful; see the notes after them.", "values": {"unscreened_plasma_energy_of_free_electrons_eV": null, "polarisation_of_plasmon_and_onset": "none, as they are those of the mean ε", "lowest_plasmon_eV": null, "interband_onset_eV": null, "reflectance_percent": {"450 nm": 42, "550 nm": 47, "633 nm": 45, "650 nm": 44}, "permittivity_at_633_nm": {"ε1": 4.5, "ε2": 17}, "dip_in_reflectance": {"wavelength_nm": 440, "reflectance_percent": 41}, "interband_ε2": {"0.5 eV": 31, "0.75 eV": 29, "1 eV": 24, "1.25 eV": 23, "1.5 eV": 22, "2 eV": 17, "3 eV": 12, "5 eV": 2.8}, "colour_CIELAB": {"L*": 74, "a*": -3, "b*": 4, "C*": 5}, "sunlight_absorbed_by_an_opaque_piece_percent": 53, "daylight_through_a_10_nm_film_percent": 26, "width_of_hyperbolic_range_eV": 0.0, "absorption_of_a_small_sphere_in_water_um2_per_um3": {"400 to 700 nm": 14, "700 to 1350 nm": 4.7}, "mean_interband_ε2_from_800_to_2500_nm": 25}, "structure": {"cell": {"a": 3.779, "c": 4.896}, "sites": [["Fe", "1a", 0, 0, 0], ["Ru", "1b", 0.5, 0.5, 0], ["S", "2g", 0, 0.5, 0.2572]], "relaxed_in": "r²SCAN+rVV10", "starting_structure": "a calculated one from the Alexandria database"}, "ground_state": {"method": "r²SCAN+rVV10", "program": "dft", "energy_above_hull_meV_per_atom": 190, "magnetic_order": "antiferromagnetic"}, "notes_on_the_results": {"notes": ["In this method it is a semimetal, whose few free carriers depend on how the Fermi level is smeared. Their plasma energy comes out about 0.8 eV (1.0 across c and 0.3 along c), which is too rough to count as a value, and the plasmon gets none either.", "Up to 8 eV, the mean ε₂ of the transitions between bands has a local peak of 7.4 at 7.1 eV. It is already over 1 at 0.3 eV, the lowest energy that is looked at, so no onset is given.", "At 633 nm, by axis, ε is 3.4 + 23i across c and 6.8 + 4.8i along c. Depending on the polarisation, it reflects 54% across c and 26% along c, a contrast of 28 points.", "Between 0.5 and 5 eV, a small sphere of it in water absorbs with its most prominent peak at 4.33 eV, where its cross-section for each volume is 79 μm² per μm³ and ε is −3.3 + 4.0i for the polarisation that absorbs most. The sphere's plasmon needs ε₁ near −3.5 and a small ε₂.", "From 2.20 eV to 5.58 eV, ε₁ is negative for one polarisation and positive for another, and that is the widest of several such stretches. But to count as hyperbolic it has to be larger in size than ε₂ in both, and no such range is 0.05 eV wide. Within that stretch it comes nearest at 4.24 eV, where ε is −4.3 + 4.5i across c and 4.9 + 1.1i along c.", "The remaining notes are on the crystal's structure and ground state.", "The ground state's bands, in r²SCAN+rVV10, touch or overlap only slightly, and that functional can close a real gap."]}, "run_times": {"this_property": ["r²SCAN+rVV10 single point with independent-particle optics (8 atoms, 1,568 k-points, 392-point k-mesh for the optics, 106 bands, k·p interpolation between the k-points, spin-polarised): 42 s on 16 vCPUs (AMD EPYC)."]}}